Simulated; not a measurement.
{"formula": "MgPt2P", "space_group": "Pnma", "property": "orbital make-up of the electronic states", "method": {"name": "r²SCAN, with Löwdin's projections of the states", "program": "our DFT code", "known_error": "In our tests on 61 crystals, our DFT code and VASP agreed within 0.05 eV on a centre and 1 point on a share nine times in ten, but another choice of orbitals often changes a share by 10 to 60% of itself, and typically moves a centre by 0.1 eV, or by 0.3 for an early metal's d and 0.7 for a metal's p."}, "notes": ["Our DFT code projects the states on free atoms' orbitals, made orthogonal by Löwdin's method, and our own script averages over energy, so counts and shares are approximate.", "A shell's centre is the mean energy of the middle 80% of its filled states, over all its element's atoms, and its marks are the means around their 10% and 90% points. Its count includes its share of the bonds, so a formally empty shell has one too.", "Energies are from the Fermi level, and states are counted down to −12 eV, or −17 for P 3p. A shell may have gaps between its marks, so its centre is a mean and needn't be a level. Weight in a distant band can pull a mark far out, and the centre too.", "Densities of states are of both spins, and are converged to about 5%, except beside narrow peaks and in dips. Those at the Fermi level are averaged over about 0.1 eV, so beside a steep edge they take in its tail.", "The rest of the states lies in shells that aren't named, such as most elements' outer s, or in no orbital, as between the atoms. Most metals' empty p shells aren't projected on, so their neighbours' counts and shares take in part of that weight.", "These states are calculated without spin–orbit coupling, which would split Pt 5d."], "values": {"filled_shells": {"Pt 5d": {"electrons_per_atom": 9.0, "centre_eV": -3.87, "lower_mark_eV": -6.3, "upper_mark_eV": -1.7}, "P 3p": {"electrons_per_atom": 3.8, "centre_eV": -5.5, "lower_mark_eV": -8.1, "upper_mark_eV": -1.2}}, "states_at_the_fermi_level_per_eV_per_atom": 0.22, "mean_states_per_eV_per_atom_in_ranges_from_the_fermi_level": {"−1.5 to 0 eV": 0.38, "−0.3 to 0 eV": 0.21, "0 to 0.3 eV": 0.27, "0 to 1.5 eV": 0.24}, "shares_at_the_fermi_level_percent": {"Pt 5d": 40, "P 3p": 29, "the rest": 31}, "states_at_the_fermi_level_per_eV_per_atom_of_its_element": {"Pt 5d": 0.17, "P 3p": 0.25}}, "structure": {"cell": {"a": 6.72, "b": 6.792, "c": 5.509}, "sites": [["Mg", "4c", 0.0151, 0.25, 0.1557], ["Pt", "8d", 0.2045, 0.0426, 0.5701], ["P", "4c", 0.3646, 0.25, 0.8682]], "relaxed_in": "r²SCAN", "starting_structure": "a calculated one from the Alexandria database"}, "ground_state": {"method": "r²SCAN", "program": "our DFT code", "energy_above_hull_meV_per_atom": 93, "magnetic_order": "none"}, "notes_on_the_results": {"notes": ["Within 1.5 eV of the Fermi level the density of states, per eV and atom and averaged over about 0.1 eV, is highest (0.64) at −1.20 eV. Within 1.5 eV of the Fermi level it is lowest (0.18) at the upper end of that range."]}, "run_times": {"this_property": ["Our DFT code, r²SCAN single point with density of states (16 atoms, 252 k-points, 1,200-point k-mesh for the density of states): 51 s on 16 vCPUs (Intel Xeon)."]}}